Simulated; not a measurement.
{"formula": "CoTe2O5", "space_group": "Pbcn", "property": "a calculation that gave no result", "of": {"calculation": "magnetocrystalline anisotropy", "settings": {"functional": "r2SCAN", "self-consistent": false}}, "method": {"name": "magnetocrystalline anisotropy, for the crystal as relaxed in r²SCAN+U (U = 2.3 eV on Co)", "program": "dft"}, "notes": ["The remaining notes are on the crystal's structure and ground state.", "In our tests on oxides, the gap in r²SCAN with a U missed measured ones by 0.5 eV on average, and was about as often too wide as too narrow.", "r²SCAN+U can choose the wrong magnetic order, or give one to a crystal that really has none."], "caution": "The crystal's structure or ground state is in some doubt; see the notes after the results.", "structure": {"cell": {"a": 7.347, "b": 10.709, "c": 5.977}, "sites": [["Co", "4c", 0, 0.0613, 0.25], ["Te", "8d", 0.1338, 0.3467, 0.4899], ["O", "4c", 0, 0.4403, 0.25], ["O", "8d", 0.152, 0.0628, 0.9494], ["O", "8d", 0.1899, 0.2089, 0.3077]], "relaxed_in": "r²SCAN+U (U = 2.3 eV on Co)", "starting_structure": "a calculated one from the Materials Project"}, "ground_state": {"method": "r²SCAN+U", "program": "dft", "energy_above_hull_meV_per_atom": 25, "magnetic_order": "antiferromagnetic"}, "notes_on_the_results": {"notes": ["The anisotropy is not settled, since the spins' response to spin–orbit coupling comes out unstable. An unstable response may be the method's fault, or the calculated collinear order may be no minimum.", "The remaining notes are on the crystal's structure and ground state.", "Another structure of this formula, one from the Materials Project in space group Pnma, lies 10 meV per atom below the crystal."]}, "run_times": {"this_calculation": ["r²SCAN single point with force-theorem magnetic anisotropy, stopped by an error, 3 runs (32 atoms, 24 k-points, spin-polarised): 81 s to 2.0 min each on 16 vCPUs (AMD EPYC), summing to 5.0 min."]}}